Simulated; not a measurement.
{"formula": "Cu7ZnSi2", "space_group": "I4/mmm", "property": "plasma frequency and Fermi velocity", "method": {"name": "r²SCAN", "program": "The DFT code and BoltzTraP2 26.3.1", "known_error": "In our tests on 28 metals, its plasma frequencies missed the measured ones by 13% in the median and were mostly too high, most of all in the magnets Fe and FeSn, at 1.7 and 2.6 times the measured."}, "notes": ["BoltzTraP2 interpolated the bands from 157 irreducible k-points. The sums over the Fermi surface are at 300 K, without spin–orbit coupling. The plasma frequency is Drude's, unscreened. All electrons are taken to have one mean free path λ, which isn't calculated. Correlations that make electrons heavier are left out."], "structure": {"cell": {"a": 3.966, "c": 16.565}, "sites": [["Cu", "2a", 0, 0, 0], ["Cu", "4d", 0, 0.5, 0.25], ["Cu", "8g", 0, 0.5, 0.0936], ["Zn", "2b", 0, 0, 0.5], ["Si", "4e", 0, 0, 0.1684]], "relaxed_in": "r²SCAN", "starting_structure": "a calculated one from the Alexandria database"}, "values": {"plasma_frequency_eV": 6.91, "rms_fermi_velocity_1e5_m_per_s": 9.79, "resistivity_times_mean_free_path_1e-16_ohm_m2": 10.3, "lowest_plasma_frequency_eV": 4.9, "highest_plasma_frequency_eV": 7.72, "resistivity_times_mean_free_path_along_best_axis_1e-16_ohm_m2": 8.17, "resistivity_times_mean_free_path_along_worst_axis_1e-16_ohm_m2": 21.3}, "ground_state": {"method": "r²SCAN", "program": "dft", "energy_above_hull_meV_per_atom": 87, "magnetic_order": "none"}, "notes_on_the_results": {"notes": ["The plasma frequency is 7.72 eV in the ab plane and 4.90 along c, with a root mean square of 6.91. On their own k-mesh, these sums have 0.25 states per eV and atom at the Fermi level.", "The resistivity times λ is 8.17 × 10⁻¹⁶ Ω m² in the ab plane and 21.3 along c, with a harmonic mean of 10.3."]}, "run_times": {"this_property": ["r²SCAN single point with band energies (10 atoms, 400 k-points, bands at 65 k-points): 15 s on 4 vCPUs (Intel Xeon).", "r²SCAN single point with band energies, 2 runs (10 atoms, 400 k-points): 10 s (bands at 157 k-points) and 20 s (bands at 320 k-points) on 16 vCPUs (Intel Xeon).", "BoltzTraP2, band interpolation and Boltzmann transport, 2 runs (10 atoms, 7 bands): 12 s (65 irreducible k-points) and 12 s (157 irreducible k-points) on 4 vCPUs (AMD EPYC).", "Together these used 11 vCPU-minutes."]}}